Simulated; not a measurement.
{"formula": "C11H18O3S2", "space_group": "P2_1", "property": "effective masses", "method": {"name": "r²SCAN+rVV10 without spin–orbit coupling or phonons, as the bare bands' conductivity masses, averaged over each edge's carriers at 300 K", "program": "The DFT code and BoltzTraP2 26.3.1"}, "notes": ["A carrier's mass is the harmonic mean over directions.", "The distance to the next band is the least at one k-point, among the states within 0.1 eV of the edge.", "A density-of-states mass gives the effective density of states at 300 K, and can lie under the conductivity mass where a band isn't parabolic.", "Values are capped at 50 mₑ. A heavier mass is only rough, and the interpolation's noise can make it far too light.", "Coordinates of k are in the reciprocal axes of the conventional cell.", "The remaining notes are on the crystal's structure and ground state.", "In a crystal of molecules, the gap in r²SCAN+rVV10 was typically 35 to 45% narrower than by G₀W₀ in our tests."], "caution": "Some of these results are doubtful; see the notes after them.", "values": {"electron_mass_mₑ": 1.9, "electron_masses_by_direction_mₑ": {"along b": 1.6, "at 2° from the normal to the bc plane": 1.9, "at 2° from c": 2.3}, "electron_density_of_states_mass_mₑ": 1.8, "effective_density_of_conduction_states_at_300_K_per_cm3": 5.8e+19, "conduction_bottom_at": "zone-boundary point k = (0.5, 0, −0.5)", "distance_to_the_next_conduction_band_eV": 0.35, "hole_mass_mₑ": 42, "hole_masses_by_direction_mₑ": {"along b": 15, "at 8° from a": "over 50", "at 8° from the normal to the ab plane": "over 50"}, "hole_density_of_states_mass_mₑ": 21, "effective_density_of_valence_states_at_300_K_per_cm3": 2.5e+21, "valence_top_at": "zone-boundary point k = (0.5, 0, 0)", "distance_to_the_next_valence_band_eV": 0.0}, "structure": {"cell": {"a": 6.392, "b": 9.475, "c": 9.966, "beta": 99.81}, "sites": [["C", "2a", -0.0063, 0.0143, 0.2505], ["C", "2a", 0.1546, 0.3895, 0.7846], ["C", "2a", 0.1931, 0.3088, 0.6592], ["C", "2a", 0.2078, 0.8768, 0.4743], ["C", "2a", 0.2047, 1, 0.9369], ["C", "2a", 0.2841, 0.4089, 0.3058], ["C", "2a", 0.318, 0.7487, 0.9913], ["C", "2a", 0.3223, 0.8736, 0.8959], ["C", "2a", 0.3933, 0.3247, 0.2081], ["C", "2a", 0.3991, 0.7717, 0.7018], ["C", "2a", 0.4152, 0.8318, 0.561], ["H", "2a", 0.0069, 0.0753, 0.1597], ["H", "2a", 0.0649, 0.5858, 0.6784], ["H", "2a", 0.0405, 0.9719, 0.9414], ["H", "2a", 0.0932, 0.3189, 0.8557], ["H", "2a", 0.1238, 0.9492, 0.5321], ["H", "2a", 0.1542, 0.72, 0.9966], ["H", "2a", 0.1701, 0.3416, 0.3469], ["H", "2a", 0.2078, 0.0851, 0.8638], ["H", "2a", 0.2551, 0.3799, 0.5888], ["H", "2a", 0.2045, 0.5033, 0.2605], ["H", "2a", 0.3076, 0.4298, 0.8372], ["H", "2a", 0.3086, 0.2238, 0.6855], ["H", "2a", 0.2806, 0.0347, 0.0379], ["H", "2a", 0.2938, 0.2396, 0.1576], ["H", "2a", 0.3965, 0.6566, 0.9569], ["H", "2a", 0.3961, 0.7758, 0.0941], ["H", "2a", 0.3838, 0.6568, 0.6995], ["H", "2a", 0.4933, 0.751, 0.5071], ["O", "2a", 0.2345, 0.8365, 0.7591], ["O", "2a", 0.4506, 0.4526, 0.4122], ["O", "2a", 0.4653, 0.4144, 0.1109], ["S", "2a", 0.0427, 0.7218, 0.431], ["S", "2a", 0.2643, 0.9697, 0.3248]], "relaxed_in": "r²SCAN+rVV10", "starting_structure": "a measured one from the Crystallography Open Database"}, "ground_state": {"method": "r²SCAN+rVV10", "program": "dft", "energy_above_hull_meV_per_atom": 157, "magnetic_order": "none"}, "notes_on_the_results": {"notes": ["The valence band comes within 0.02 eV of its top at the zone-boundary point k = (0.5, 0, −0.5) too.", "Holes, whose edge lies at the zone-boundary point k = (0.5, 0, 0): 14.9 mₑ along b, 270 at 8° from a and 1100 at 8° from the normal to the ab plane, with a harmonic mean of 41.8. Their band comes within 0.02 eV of that edge at the zone-boundary point k = (0.5, 0, −0.5), where the gap counts as direct. Their density-of-states mass, with all bands and valleys, is 21.3 mₑ. At the edge's own wavevector, the next band lies 0.10 eV lower. Among the states within 0.1 eV of the edge, that vertical distance falls to zero.", "The interpolation failed our checks on a uniform k-mesh of 108 points, so these masses are from one of 240, with any finer points near the band edges.", "The remaining notes are on the crystal's structure and ground state.", "Its volume ends 8% smaller than in the measured structure from which it began. The calculation leaves out thermal and zero-point expansion."], "on_the_method": {"known_error": "We have no test on crystals of molecules or on bands as narrow as its holes', whose masses depend strongly on the functional, and whose real carriers often hop as small polarons."}}, "run_times": {"this_property": ["r²SCAN+rVV10 single point with band energies, 12 runs (68 atoms, 20 k-points): from 13 s (bands at 1 k-point) to 4.0 min (bands at 320 k-points) on 16 vCPUs, summing to 22 min.", "BoltzTraP2, band interpolation and Boltzmann transport (68 atoms, 6 bands, 336 irreducible k-points): 5 s on 4 vCPUs (AMD EPYC).", "BoltzTraP2, band interpolation and Boltzmann transport (68 atoms, 6 bands, 1,106 irreducible k-points): 44 s on 32 vCPUs (Intel Xeon).", "Together these used 6.3 vCPU-hours."]}}